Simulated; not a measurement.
{"formula": "RhTa3S6", "space_group": "P6_322", "property": "band gap", "method": {"name": "HSE06, without phonons or spin–orbit coupling, but for the values that name the coupling", "program": "dft", "known_error": "In our tests HSE06 closed several narrow gaps, of up to 0.3 eV, and an optical one of 0.75 eV. A zero can also be false where the real crystal has a lower symmetry."}, "notes": ["The calculation keeps the crystal's symmetry, so it could miss a gap that needs orbitals or charges to order, or atoms to pair."], "values": {"band_gap_eV": 0.0, "band_gap_with_spin_orbit_eV": 0.0}, "structure": {"cell": {"a": 5.756, "c": 12.072}, "sites": [["Rh", "2c", "1/3", "2/3", 0.25], ["Ta", "2a", 0, 0, 0], ["Ta", "4f", "1/3", "2/3", 0.5038], ["S", "12i", 0.0014, 0.3323, 0.8702]], "relaxed_in": "r²SCAN", "starting_structure": "a calculated one from the Materials Project"}, "ground_state": {"method": "r²SCAN", "program": "dft", "energy_above_hull_meV_per_atom": 0, "band_gap_eV": 0.0, "band_gap_with_spin_orbit_eV": 0.0, "magnetic_order": "none"}, "notes_on_the_results": {"notes": ["When HSE06 is made self-consistent with spin–orbit coupling, there is still no gap."]}, "run_times": {"this_property": ["HSE06 single point with band energies (20 atoms, 75 k-points, bands at 9 k-points): 6.0 min on 16 vCPUs (Intel Xeon Platinum 8488C).", "HSE06 single point (20 atoms, 75 k-points): 2.1 min on 16 vCPUs (Intel Xeon).", "r²SCAN+SOC single point with band energies (20 atoms, 108 k-points, with a search for the band edges over many further k-points): 41 s on 16 vCPUs (AMD EPYC).", "HSE06+SOC single point with band energies (20 atoms, 75 k-points, bands at 2 k-points): 15 min on 16 vCPUs (AMD EPYC).", "Together these used 6.2 vCPU-hours."]}}